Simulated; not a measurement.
{"formula": "CaSb2O6", "space_group": "P-31m", "property": "surface energy and band edges", "of": {"face": "(0 0 0 1)", "termination": "half a plane of Ca, with 3 O at 1.43 Å beneath it as cut"}, "method": {"name": "r²SCAN on a slab, with HSE06 for the band edges that are marked so", "program": "dft", "known_error": "In our tests on ten faces, ionisation energies were on average 0.4 eV off in HSE06 and 0.8 in r²SCAN, and up to 1.1 and 1.7 too low (MgO), and seven faces' affinities 0.3 and 0.4 eV off on average, and up to 0.9 and 1.2; the surface energy is untested."}, "notes": ["The band edges are the crystal's own, and leave out the face's states in the gap.", "The cut leaves half of one plane on each side, and a face that ends in a whole plane can have very different values.", "The cut breaks 12.5 Ca–O (2.40 Å) bonds per nm², for the two new faces together.", "The slab is bare and stoichiometric. A learned potential (PET-OMat) chose its cut and starting positions, from which r²SCAN relaxed it, with its middle held. A reconstruction may have been missed.", "The values leave out spin–orbit coupling.", "The remaining notes are on the crystal's structure and ground state.", "The gap in r²SCAN is typically 20 to 30% too narrow, by our tests."], "values": {"surface_energy_J_per_m2": 0.92, "ionisation_energy_eV": 5.89, "electron_affinity_eV": 2.22, "ionisation_energy_hse06_eV": 6.73, "electron_affinity_hse06_eV": 1.95, "gap_at_face_eV": 3.46, "filled_surface_states_above_valence_top_eV": 0.2, "tensile_surface_stress_averaged_over_directions_N_per_m": -1.4, "outer_atoms_move_out_from_slab_middle_A": {"Ca": -0.51}}, "structure": {"cell": {"a": 5.257, "c": 5.032}, "sites": [["Ca", "1a", 0, 0, 0], ["Sb", "2d", "1/3", "2/3", 0.5], ["O", "6k", 0.3682, 0, 0.2832]], "relaxed_in": "r²SCAN", "starting_structure": "a measured one from the Crystallography Open Database", "slab": {"atoms": 72, "thickness_A": 20.1, "surface_cell": {"a": 5.26, "b": 9.11, "gamma": 90.0}}}, "ground_state": {"method": "r²SCAN", "program": "dft", "energy_above_hull_meV_per_atom": 0, "magnetic_order": "none"}, "run_times": {"this_property": ["The learned potential PET-OMat, first guess at the structure, which DFT may not use (9 atoms): 9 s on 4 vCPUs (AMD EPYC).", "The learned potential PET-OMat, screening and relaxations of candidate slabs, 3 runs (at most 128 atoms): from 71 s (1 face) to 5.3 min (12 faces) on 16 vCPUs, summing to 7.8 min.", "r²SCAN relaxation in a fixed cell, 6 runs (cell with vacuum): from 20 s (54 atoms, 8 k-points, 5 steps) to 54 s (90 atoms, 8 k-points, 5 steps) on 16 vCPUs (AMD EPYC), summing to 3.1 min.", "r²SCAN single point (54 atoms, 12 k-points, cell with vacuum): 3 s on one H100 GPU.", "r²SCAN single point, 8 runs: from 4 s (18 atoms, 60 k-points) to 43 s (90 atoms, 8 k-points, cell with vacuum) on 16 vCPUs, summing to 2.6 min.", "r²SCAN single point, 3 runs: from 5 s (9 atoms, 96 k-points) to 30 s (36 atoms, 6 k-points, cell with vacuum) on 4 vCPUs (AMD EPYC), summing to 51 s.", "r²SCAN single point with band energies, 3 runs (cell with vacuum): from 46 s (54 atoms, 12 k-points, bands at 29 k-points) to 1.8 min (90 atoms, 8 k-points, bands at 22 k-points) on 16 vCPUs (AMD EPYC), summing to 3.6 min.", "r²SCAN single point with band energies (9 atoms, 4×4×4 k-mesh, bands at 1 k-point): 7 s on 4 vCPUs (AMD EPYC).", "HSE06 single point with band energies (9 atoms, 4×4×4 k-mesh, bands at 2 k-points): 8 s on 16 vCPUs (AMD EPYC 9R45).", "HSE06 single point, 3 runs (6 k-points, cell with vacuum): from 4.7 min (36 atoms) to 13 min (54 atoms) on 16 vCPUs (AMD EPYC), summing to 29 min.", "Together these used 12 vCPU-hours and 3 s of an H100.", "These runs were for 3 cuts of its faces together."]}}